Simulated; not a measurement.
{"formula": "Sc3GaC", "space_group": "Pm-3m", "property": "vacancy", "of": {"defect": "Sc vacancy", "charge": 0}, "method": {"name": "r²SCAN supercell, relaxed in a fixed cell", "program": "dft", "known_error": "In 25 pure metals the vacancy's energy was 0.3 eV from the measured one on average and up to 1.1 eV off; no alloy or metallic compound was checked, and of magnetic compounds only two oxides, whose O vacancies were 0.3 and 0.9 eV too high."}, "notes": ["It is in a supercell of 50 atoms that repeats every 10.0 Å.", "In the compound the chemical potential of Sc is at most its element's, and wherever it is lower, the vacancy costs less by as much."], "caution": "The crystal's structure or ground state is in some doubt; see the notes after the results.", "values": {"formation_energy_with_its_atom_put_in_its_element_eV": 4.32, "the_same_with_no_atom_moved_eV": 5.1, "element_as": "hcp Sc (space group P6_3/mmc, ferromagnetic in r²SCAN, unlike the real metal; the moments lower that metal by about 40 meV per Sc atom)", "change_of_net_moment_muB": 0.0}, "structure": {"cell": {"a": 4.467}, "sites": [["Sc", "3c", 0, 0.5, 0.5], ["Ga", "1a", 0, 0, 0], ["C", "1b", 0.5, 0.5, 0.5]], "relaxed_in": "r²SCAN", "starting_structure": "a calculated one from the Materials Project"}, "ground_state": {"method": "r²SCAN", "program": "dft", "energy_above_hull_meV_per_atom": 0, "magnetic_order": "none"}, "notes_on_the_results": {"notes": ["Relaxing moves the nearest atoms: 2 C by 0.07 Å outwards.", "A learned potential (PET-OMat) gave DFT its first guess, and found no other low minimum by pushing the atoms around this vacancy.", "The remaining notes are on the crystal's structure and ground state.", "The ground state's bands, in r²SCAN, touch or overlap only slightly, and that functional can close a real gap."]}, "run_times": {"this_property": ["The learned potential PET-OMat, relaxations of a supercell with a vacancy (49 atoms, 1 defect position): 24 s on 16 vCPUs (AMD EPYC).", "r²SCAN relaxation in a fixed cell, 2 runs (3×3×3 k-mesh, 4 steps): 35 s (50 atoms) and 41 s (49 atoms) on 16 vCPUs (AMD EPYC).", "r²SCAN single point, 4 runs (49 atoms): from 32 s (3×3×3 k-mesh) to 2.2 min (180 k-points) on 16 vCPUs (AMD EPYC), summing to 4.8 min.", "r²SCAN single point, 2 runs (5 atoms): 10 s (270 k-points) and 41 s (1,800 k-points) on 4 vCPUs (AMD EPYC).", "Together these used 1.8 vCPU-hours.", "Its runs, timed or not, include those on the perfect crystal, but not any shared ones behind its element's energy."]}}